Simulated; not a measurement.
{"formula": "InCr3Se3", "space_group": "P6_3/m", "property": "orbital make-up of the electronic states", "method": {"name": "r²SCAN, with Löwdin's projections of the states", "program": "our DFT code", "known_error": "In our tests on 61 crystals, our DFT code and VASP agreed within 0.05 eV on a centre and 1 point on a share nine times in ten, but another choice of orbitals often changes a share by 10 to 60% of itself, and typically moves a centre by 0.1 eV, or by 0.3 for an early metal's d and 0.7 for a metal's p."}, "notes": ["Our DFT code projects the states on free atoms' orbitals, made orthogonal by Löwdin's method, and our own script averages over energy, so counts and shares are approximate.", "A shell's centre is the mean energy of the middle 80% of its filled states, over all its element's atoms, and its marks are the means around their 10% and 90% points. Its count includes its share of the bonds, so a formally empty shell has one too.", "Energies are from the valence-band top, and states are counted down to −17 eV. A shell may have gaps between its marks, so its centre is a mean and needn't be a level. Weight in a distant band can pull a mark far out, and the centre too.", "The shares of the highest filled and the lowest empty state are means over any states that are degenerate with them. Those within 0.3 eV can differ, since a flatter band nearby can outweigh that state.", "The rest of the states lies in shells that aren't named, such as most elements' outer s, or in no orbital, as between the atoms. Most metals' empty p shells aren't projected on, so their neighbours' counts and shares take in part of that weight.", "These states are calculated without spin–orbit coupling, which would split In 5p and Se 4p.", "The remaining notes are on the crystal's structure and ground state.", "A non-collinear magnetic order, of which none was calculated, may be lower.", "r²SCAN can choose the wrong magnetic order, or give one to a crystal that really has none.", "r²SCAN puts the magnetic metals Cr, Fe and Co too low in energy beside many of their compounds, so this crystal's energy above the hull may be too high."], "caution": "The crystal's structure or ground state is in some doubt; see the notes after the results.", "values": {"filled_shells": {"In 5s": {"electrons_per_atom": 1.9, "centre_eV": -3.46, "lower_mark_eV": -5.8, "upper_mark_eV": -0.9}, "In 5p": {"electrons_per_atom": 1.0, "centre_eV": null, "lower_mark_eV": null, "upper_mark_eV": -0.9}, "Cr 3d": {"electrons_per_atom": 4.9, "centre_eV": -1.67, "lower_mark_eV": -4.2, "upper_mark_eV": -0.4}, "Se 4p": {"electrons_per_atom": 4.6, "centre_eV": -3.29, "lower_mark_eV": -5.2, "upper_mark_eV": -1.0}}, "shares_within_0.3_eV_of_the_valence_band_top_percent": {"Cr 3d": 68, "Se 4p": 21, "In 5s": 3, "In 5p": 1, "the rest": 7}, "shares_within_0.3_eV_of_the_conduction_band_bottom_percent": {"Cr 3d": 62, "Se 4p": 21, "In 5p": 8, "In 5s": 1, "the rest": 7}, "shares_of_the_highest_filled_state_percent": {"Cr 3d": 73, "Se 4p": 20, "In 5s": 2, "the rest": 5}, "shares_of_the_lowest_empty_state_percent": {"Cr 3d": 66, "Se 4p": 18, "In 5p": 8, "the rest": 8}}, "structure": {"cell": {"a": 8.878, "c": 4.563}, "sites": [["In", "2c", "1/3", "2/3", 0.25], ["Cr", "6h", 0.0441, 0.2159, 0.25], ["Se", "6h", 0.3584, 0.2855, 0.25]], "relaxed_in": "r²SCAN", "starting_structure": "a guess, made by putting other elements into another crystal's structure, and relaxing or resizing it with learned potentials"}, "ground_state": {"method": "r²SCAN", "program": "our DFT code", "energy_above_hull_meV_per_atom": 90, "magnetic_order": "antiferromagnetic"}, "notes_on_the_results": {"notes": ["Part of In 5p lies far down, among the s bands, which pull its lower mark down to −13.4 eV, and can pull its centre too, which comes out at −4.56 eV, so neither is given as a value.", "The remaining notes are on the crystal's structure and ground state.", "The crystal's relaxation moved far from the starting structure.", "In its magnetic order, a distortion strains the crystal by up to 0.2%, which is averaged out in the structure that is given.", "Without a U, the gap in r²SCAN of a compound with moments on an open d shell can be several times too narrow."]}, "run_times": {"this_property": ["Our DFT code, r²SCAN single point with density of states (28 atoms, 84 k-points, 336-point k-mesh for the density of states, spin-polarised): 4.5 min on 16 vCPUs (Intel Xeon)."]}}